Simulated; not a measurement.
{"formula": "MnO", "space_group": "Fm-3m", "property": "sound speeds, the Debye temperature, and rough estimates of the thermal conductivity", "method": {"name": "Christoffel's equation for sound, starting from the crystal as relaxed in SCAN", "program": "VASP 6.6.1", "run_in": "SCAN", "by_quantity": ["Debye temperature, longitudinal speed of sound, transverse speed of sound: SCAN, from the elastic constants"], "in_general": "The elastic constants, from strained cells in the ground state's own method, give the speeds and the Debye temperature. Cahill's model gives the conductivity of a glass, and Slack's formula a rough one for the crystal, with no scattering calculated and the anharmonicity guessed from Poisson's ratio. In our test on 51 measured crystals, with r²SCAN's elastic constants, Slack's was typically off by a factor of 2.6, either way. The ground state's own program gives the stresses. Our own scripts fit the elastic constants to them, and apply the published formulas."}, "values": {"longitudinal_sound_speed_of_a_polycrystal_in_km/s": 6.97, "shear_sound_speed_of_a_polycrystal_in_km/s": 3.47, "Debye_mean_of_the_sound_speeds_in_km/s": 3.89, "highest_sound_speed_in_any_direction_in_km/s": 7.13, "lowest_sound_speed_in_any_direction_in_km/s": 3.13, "acoustic_impedance_of_a_polycrystal_in_MRayl": 38.3, "Debye_temperature_from_the_elastic_constants_in_K": 525, "least_lattice_thermal_conductivity_at_300_K_by_Cahill's_model_in_W/(m_K)": 1.27, "lattice_thermal_conductivity_at_300_K_by_Slack's_formula_in_W/(m_K)": 17.9}, "structure": {"cell": {"a": 4.408}, "sites": [["Mn", "4a", 0, 0, 0], ["O", "4b", 0.5, 0.5, 0.5]], "relaxed_in": "SCAN", "starting_structure": "a measured one from the Crystallography Open Database"}, "notes_on_the_results": {"notes": ["Sound, from the elastic constants by VASP's SCAN: in a polycrystal 6.97 km/s lengthwise and 3.47 in shear, from a bulk modulus of 178 GPa, a shear modulus of 66.4 GPa and a density of 5.50 g/cm³. Its acoustic impedance is 38.3 MRayl.", "The three waves' speeds in km/s are 6.75, 3.72 and 3.72 along a. Over all directions they range from 3.13 to 7.13.", "Debye temperature: 525 K, from a mean speed of 3.89 km/s, which is over the single crystal's directions and weights the slowest waves most.", "Cahill's model gives 1.27 W/(m K) at 300 K for the conductivity that its lattice would have as a glass, which is roughly the least that it could have.", "Slack's formula gives 18 W/(m K) at 300 K, for 2 atoms in the primitive cell and a Grüneisen parameter of 2.01, which is only guessed from Poisson's ratio, 0.33. No scattering of phonons was calculated."]}, "run_times": {"this_calculation": ["The learned potential PET-OMat, finite-difference Hessian to precondition DFT's relaxation, 5 runs (4 atoms): 1 s each on 4 vCPUs (AMD EPYC), summing to 5 s.", "VASP, SCAN relaxation in a fixed cell for the elastic constants, 5 runs (4 atoms, 500 k-points, spin-polarised, 1 step): 2.1 to 6.5 min each on 16 vCPUs, summing to 20 min.", "Together these used 5.2 vCPU-hours."]}}